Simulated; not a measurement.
{"formula": "LuHS", "space_group": "P-6m2", "property": "refractive index and optical absorption", "method": {"name": "r²SCAN by independent particles, moved to HSE06's gap, without excitons, local fields, phonons or spin–orbit coupling", "program": "dft", "known_error": "In our tests on 54 crystals with direct gaps over 1.2 eV, it missed the refractive index measured below the gap by 3% on average, while Abbe numbers were about a quarter too high, and absorption near the edge was often only half the measured."}, "notes": ["The onsets share the error of HSE06's gap. In our tests on 150 semiconductors to which it gave 1 to 4 eV, HSE06 missed the measured gap by 0.3 eV on average, and was up to about 1 eV too narrow in ionic ones.", "The remaining notes are on the crystal's structure and ground state.", "The gap in r²SCAN is typically 20 to 30% too narrow, by our tests."], "caution": "Some of these results are doubtful; see the notes after them.", "structure": {"cell": {"a": 3.638, "c": 3.661}, "sites": [["Lu", "1a", 0, 0, 0], ["H", "1c", "1/3", "2/3", 0], ["S", "1f", "2/3", "1/3", 0.5]], "relaxed_in": "r²SCAN", "starting_structure": "a calculated one, made by putting other elements into a structure from the Materials Project or the Crystallography Open Database and relaxing it with the learned potential PET-OMat"}, "values": {"refractive_index_at_long_wavelengths": 2.66, "electronic_permittivity": 7.07, "refractive_index_at_589_nm": 2.81, "refractive_index_at_589_nm_by_polarisation": {"across c": 2.82, "along c": 2.77}, "birefringence_at_long_wavelengths": 0.02, "birefringence_at_589_nm": 0.049, "abbe_number": null, "onset_of_direct_absorption_at_1_per_μm_eV": 2.99, "onset_above_band_gap_eV": 0.68, "onset_of_direct_absorption_at_10_per_μm_eV": 4.01, "direct_absorption_at_589_nm_per_μm": 0, "efficiency_of_an_ideal_solar_cell_0.5_μm_thick_by_direct_absorption_percent": 3.4}, "ground_state": {"method": "r²SCAN", "program": "dft", "energy_above_hull_meV_per_atom": 0, "magnetic_order": "none"}, "notes_on_the_results": {"notes": ["Every transition is moved up by 0.56 eV, which makes the least direct gap 2.98 eV, as in HSE06. The band gap in HSE06 is 2.30 eV, and without phonons nothing is absorbed between the two.", "The transition across r²SCAN's least direct gap, at A, is allowed: its Kane energy 2|p|²/m is 11.37 eV, as a mean over polarisations (17 across c and 0.00 along c). That is summed over the 2 transitions within about 0.03 eV of the lowest.", "Some polarisation reaches 1 per μm at 2.98 eV, and at 4.17 eV all of them do, a spread of 1.19 eV. By axis, it is first reached at 2.98 eV across c and 4.17 eV along c.", "Up to 10 eV, the mean ε₂, smoothed by 0.1 eV, has peaks of 12 at 5.1 eV and 12 at 6.8 eV.", "The mean index rises by 0.1268 from 656 to 486 nm, for an Abbe number of 14.2, which doesn't count, since with phonons the crystal would absorb some of that light across its indirect gap.", "Sunlight (AM1.5G) offers 8.9 mA/cm² above the band gap of 2.30 eV, of which a film 500 nm thick on a mirror, with no reflection at its front, absorbs 1.9 by direct transitions. With only the radiative loss of a perfect absorber with that gap, a film's efficiency would be 3.4%. With so indirect a gap a real film also absorbs with a phonon's help, as silicon does, and could be far more efficient."]}, "run_times": {"this_property": ["HSE06 single point with band energies (3 atoms, 7×7×7 k-mesh, bands at 1 k-point): 6 s on 16 vCPUs (AMD EPYC).", "r²SCAN single point with independent-particle optics (3 atoms, 8×8×8 k-mesh, 31 bands, k·p interpolation between the k-points): 18 s on 4 vCPUs (Intel Xeon).", "r²SCAN single point with independent-particle optics (3 atoms, 8×8×8 k-mesh, 1 k-point for the optics, 11 empty bands): 5 s on 4 vCPUs (Intel Xeon).", "Together these used 3.1 vCPU-minutes."]}}